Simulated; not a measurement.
{"formula": "LiZnP", "space_group": "F-43m", "property": "relaxed structure and ground state", "method": {"name": "vdW-DF3-opt2", "program": "VASP 6.6.1", "in_general": "The crystal is relaxed with density functional theory in VASP, a plane-wave PAW code, using vdW-DF3-opt2, a nonlocal van der Waals functional, with spin. DFT starts from a learned potential's guess (PET-MAD or PET-OMat) where that lies near the starting structure, and from the starting structure too where the guess goes far. A few collinear magnetic orders are tried wherever a moment survives, and the relaxation keeps the starting symmetry unless such an order lowers it. All this is at 0 K, for perfectly ordered crystals, without zero-point energy, spin–orbit coupling or a Hubbard U. VASP gives the energies, forces and stresses, and our own optimiser moves the atoms and the cell, with the stress corrected for the finite cutoff."}, "values": {"volume_Å3_per_atom": 15.51, "density_g_per_cm3": 3.69, "formation_energy_eV_per_atom": -0.577, "band_gap_eV": 1.27, "least_direct_gap_eV": 1.53, "magnetic_order": "none"}, "structure": {"cell": {"a": 5.709}, "sites": [["Li", "4a", 0, 0, 0], ["Zn", "4b", 0.5, 0.5, 0.5], ["P", "4c", 0.25, 0.25, 0.25]], "relaxed_in": "vdW-DF3-opt2", "starting_structure": "a measured one from the Crystallography Open Database", "before_relaxation": {"space_group": "F-43m", "cell": {"a": 5.779}, "sites": [["Li", "4a", 0, 0, 0], ["Zn", "4b", 0.5, 0.5, 0.5], ["P", "4c", 0.25, 0.25, 0.25]]}}, "measured": ["Measured at an unlisted temperature: a = 5.779 Å (Monatshefte für Chemie 80, 734, 1949; COD 1538772). The relaxed volume is 3.6% smaller."], "notes_on_the_results": {"notes": ["Relaxed LiZnP: space group F-43m, 3 atoms in the primitive cell, 15.51 Å³ per atom, 3.69 g/cm³", "Neighbours: Li has 4 P at 2.47 Å and 6 Zn at 2.85 Å [LiP₄ tetrahedron]. Zn has 4 P at 2.47 Å and 6 Li at 2.85 Å [ZnP₄ tetrahedron]. P has 4 Zn at 2.47 Å and 4 Li at 2.47 Å [PZn₄Li₄ cube].", "Formation energy: −0.577 eV per atom, from bcc Li (space group Im-3m), hcp Zn (space group P6_3/mmc) and black P (space group Cmce; measured enthalpies start from red P or else from white P, which lies higher).", "Magnetism: no moments survive from a start with parallel spins.", "Band gap (vdW-DF3-opt2): 1.27 eV, indirect, from Γ to X. The least direct gap is 1.53 eV, at Γ."]}, "run_times": {"this_calculation": ["VASP, vdW-DF3-opt2 single point, 2 runs (3 atoms): 10 s (5×5×5 k-mesh, spin-polarised, light settings) and 11 s (432 k-points) on 16 vCPUs.", "The learned potential PET-OMat, finite-difference Hessian to precondition DFT's relaxation (3 atoms): 9 s on 4 vCPUs (AMD EPYC).", "VASP, vdW-DF3-opt2 relaxation (3 atoms, 5×5×5 k-mesh, 3 steps): 25 s on 16 vCPUs (AMD EPYC).", "VASP, vdW-DF3-opt2 single point with band energies (3 atoms, 6×6×6 k-mesh, bands at 56 k-points): 18 s on 16 vCPUs (AMD EPYC).", "Together these used 18 vCPU-minutes."]}}